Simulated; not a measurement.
{"formula": "Mg3GeN", "space_group": "Pm-3m", "property": "magnetic moments under pressure", "method": {"name": "r²SCAN, from cells of slightly less and more volume with the shape and atoms relaxed, at 0 K", "program": "dft", "known_error": "In our tests of r²SCAN on three strongly magnetic metals, the net moment's fall with pressure was within 12% of the measured one in two of them, but three times too small in YFe₂, and in 29 crystals whose d ln m/d ln V was 1 or more, another meta-GGA found no magnetic order in half, and typically differed by a factor of two in the rest."}, "caution": "The crystal's structure or ground state is in some doubt; see the notes after the results.", "values": {"log_moment_slope_with_log_volume": null, "hydrostatic_bulk_modulus_GPa": 86.9}, "structure": {"cell": {"a": 4.238}, "sites": [["Mg", "3c", 0, 0.5, 0.5], ["Ge", "1a", 0, 0, 0], ["N", "1b", 0.5, 0.5, 0.5]], "relaxed_in": "r²SCAN", "starting_structure": "a calculated one from the Open Quantum Materials Database"}, "ground_state": {"method": "r²SCAN", "program": "dft", "energy_above_hull_meV_per_atom": 100, "magnetic_order": "ferromagnetic", "kind_of_order_is_decided_in_this_method": false}, "notes_on_the_results": {"notes": ["With 2% less and more volume (steps of 0.02 in ln V), and the shape and atoms relaxed, in the same magnetic order, the pressure changes by +1.81 and −1.67 GPa, which is a bulk modulus of 86.9 GPa.", "The moments are too weak for a slope, at 0.048 μB per atom. From the squeezed cell to the stretched one, the integral of the spin density's size is 0.047, 0.048 and 0.050 μB per atom.", "The remaining notes are on the crystal's structure and ground state.", "The magnetic order is undecided, since the lowest states are too close to rank with confidence. DFT often gives a metal weak moments that the real one lacks, so this one's may not be real."]}, "run_times": {"this_property": ["r²SCAN relaxation in a fixed cell, 3 runs (5 atoms, 1,372 k-points, spin-polarised, 1 step): 7 to 9 s each on 16 vCPUs (AMD EPYC), summing to 23 s."]}}